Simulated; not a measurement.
{"formula": "Sc3AuC", "space_group": "I4/mcm", "property": "Mössbauer parameters", "of": {"nucleus": "197Au"}, "method": {"name": "r²SCAN", "program": "dft", "known_error": "Those of linear gold(I) were 11 to 38% too small, and those of square-planar gold(III) up to 1.9 mm/s off, most of all where the measured one is near zero."}, "notes": ["Spin–orbit coupling is left out, which can move the gradients at and beside Au. In our tests it moved some heavy elements' by next to nothing, and Bi's in Bi₂Se₃ by over half.", "The line was fitted to shifts from −1.47 to +2.45 mm/s, so one outside that range may be further off."], "values": {"sites": {"Au": {"isomer_shift_mm_per_s": null, "quadrupole_splitting_mm_per_s": -0.57, "Vzz_1e21_V_per_m2": -5.37, "asymmetry": 0, "Vzz_axis": "along c"}}}, "structure": {"cell": {"a": 6.28, "c": 9.051}, "sites": [["Sc", "4a", 0, 0, 0.25], ["Sc", "8h", 0.1968, 0.6968, 0], ["Au", "4b", 0, 0.5, 0.25], ["C", "4c", 0, 0, 0]], "relaxed_in": "r²SCAN", "starting_structure": "a calculated one from the Alexandria database"}, "ground_state": {"method": "r²SCAN", "program": "dft", "energy_above_hull_meV_per_atom": 0, "magnetic_order": "none"}, "notes_on_the_results": {"notes": ["The parameters are for atoms at rest. Velocities are for the γ ray of 77.3 keV. The splitting has the sign of eQVzz, for the ground level's tabulated quadrupole moment Q of +547 mb (Stone, IAEA, INDC(NDS)-0833, 2021).", "At Au the isomer shift comes out as +5.76 mm/s.", "By Löwdin's projections in the DFT code, Au's d orbitals hold 9.57 electrons, and dxy + dx²−y² − (dxz + dyz)/2 − dz² is +0.03, with z along the axis of Vzz. These counts move charge from anions to cations, so they compare only between sites with like neighbours, and to about 0.03 electron. A positive imbalance makes Vzz more positive, but uneven p orbitals, which aren't counted, often outweigh it.", "The isomer shift is against a source in Pt, from the density at the nucleus by a straight line that is fitted to the measured shifts of 12 sites. It misses those by nearly a fifth of their range, so the shift isn't given as a value."]}, "run_times": {"this_property": ["r²SCAN single point with electric field gradients (10 atoms, 13×13×13 k-mesh): 2.0 min on 4 vCPUs (Intel Xeon).", "r²SCAN single point with electric field gradients on a coarser k-mesh as a check (10 atoms, 10×10×10 k-mesh): 43 s on 4 vCPUs (Intel Xeon).", "r²SCAN single point (10 atoms, 8×8×8 k-mesh): 19 s on 4 vCPUs (AMD EPYC).", "Together these used 12 vCPU-minutes."]}}